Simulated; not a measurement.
{"material": "amorphous Ge₀.₈Hf₀.₂O₂ on GaN", "family": "amorphous insulators on GaN and silicon carbide", "design": {"channel": "GaN", "host": "Ge", "guest": "Hf", "share": 0.2, "nitrogen": 0}, "what": "one periodic stack of amorphous Ge₀.₈Hf₀.₂O₂ and GaN(0001), with two interfaces", "formula": "Ga120Hf8Ge32H18N120O89", "method": "Quenched from the melt with the learned potential PET-MAD, and partly relaxed in r²SCAN with the channel's inner planes held. The barriers use this stack's line-up, HSE06 edges for the channel, and dielectric-dependent PBE0 edges for the vibrating glass. The channel is two mirrored halves, whose backs are capped with hydrogen and face each other across a gap.", "check_against_measurements": {"summary": "Barriers for holes were compared with 18 photoemission values from three groups, mostly of simple oxides on GaN. A change of insulator within one group's values was 0.63 eV off, against 1.03 eV for predicting no change, but among the metal oxides alone it was hardly better than predicting no change. Barriers for electrons failed the same check (1.6 eV off, no better than no change), and oxynitrides, the interface's own dipole and the other properties are unchecked.", "properties": {"barrier for holes": {"bar": "missed, with an error in a change of 0.63 eV, where 0.5 was allowed and predicting no change gives 1.03", "least_change_taken_as_resolved": "0.65 eV"}}, "failed": {"barrier for electrons": "an error in a change of 1.63 eV, against a bar of 0.50 and 1.60 for predicting no change"}}, "known_limit": "Against 12 measured cases on GaN and SiC, ten of this method's conduction edges were within about 0.8 eV, as often high as low. MgO's was about 3 eV too low, and that of an oxide of Al and Ti 1.5 eV too high. So a change in the barrier for electrons between insulators was no better than predicting none.", "caveats": ["By our own rule, a cell is partly crystallised if its cations' strongest Bragg peak is over half a perfect crystal's. Glassy ones have 0.15 to 0.4 of it, and some lie between.", "The hybrid's gaps of these glasses can miss those of real films by about 2 eV either way. Silica's is 9.9 eV against a measured 8.9 (Afanas'ev and Stesmans, 2000), and MgO's barriers on GaN are 2.3 eV for holes and 0.1 for electrons, against a measured 1.2 and 2.8 (Supardan and colleagues, 2019)."], "quench_ps": 13.8, "partly_crystallised": false, "strongest_bragg_peak_of_the_cations": 0.216, "barriers_ev": {"electrons": 1.732, "holes": 1.67}, "r2scan_gap_at_one_k_point_ev": 2.232, "largest_force_left_ev_angstrom": 0.625, "structure_from_learned_potential": {"lattice_angstrom": [[9.567, 5.524, 0.0], [-9.567, 5.524, 0.0], [0.0, 0.0, 50.142]], "sites_fractional": [["Ga", 0.0011, 0.5001, 0.5596], ["Ga", 0.1732, 0.8352, 0.5604], ["Ga", 0.0095, 0.0057, 0.5566], ["Ga", 0.1696, 0.3326, 0.5602], ["Ga", 0.3328, 0.6646, 0.5594], ["Ga", 0.3391, 0.1692, 0.5586], ["Ga", 0.5058, 0.5106, 0.5595], ["Ga", 0.6738, 0.8345, 0.5585], ["Ga", 0.5051, 0.0034, 0.5603], ["Ga", 0.6677, 0.3384, 0.5573], ["Ga", 0.8407, 0.6742, 0.5599], ["Ga", 0.8337, 0.1677, 0.5594], ["N", 0.1678, 0.6652, 0.5467], ["N", 0.3403, 0.0018, 0.5467], ["N", 0.1727, 0.1703, 0.5455], ["N", 0.3341, 0.4999, 0.5469], ["N", 0.5045, 0.8336, 0.5478], ["N", 0.5016, 0.3412, 0.5467], ["N", 0.6758, 0.6724, 0.5457], ["N", 0.8387, 0.004, 0.5466], ["N", 0.6684, 0.1679, 0.5461], ["N", 0.8376, 0.5073, 0.5465], ["N", 0.0085, 0.8377, 0.5465], ["N", 0.002, 0.3315, 0.5471], ["Ga", 0.1665, 0.6663, 0.508], ["Ga", 0.3341, 0.9998, 0.508], ["Ga", 0.1678, 0.1678, 0.5072], ["Ga", 0.3332, 0.4996, 0.508], ["Ga", 0.5004, 0.8333, 0.5082], ["Ga", 0.4999, 0.3346, 0.5078], ["Ga", 0.6681, 0.6672, 0.5073], ["Ga", 0.8339, 0.0009, 0.5074], ["Ga", 0.6665, 0.1662, 0.5076], ["Ga", 0.8345, 0.5017, 0.5078], ["Ga", 0.0013, 0.8331, 0.5077], ["Ga", 0.0005, 0.3331, 0.5081], ["N", 0.0, 0.5, 0.495], ["N", 0.1667, 0.8333, 0.495], ["N", 0.0, 0.0, 0.495], ["N", 0.1667, 0.3333, 0.495], ["N", 0.3333, 0.6667, 0.495], ["N", 0.3333, 0.1667, 0.495], ["N", 0.5, 0.5, 0.495], ["N", 0.6667, 0.8333, 0.495], ["N", 0.5, 0.0, 0.495], ["N", 0.6667, 0.3333, 0.495], ["N", 0.8333, 0.6667, 0.495], ["N", 0.8333, 0.1667, 0.495], ["Ga", 0.0, 0.5, 0.456], ["Ga", 0.1667, 0.8333, 0.456], ["Ga", 0.0, 0.0, 0.456], ["Ga", 0.1667, 0.3333, 0.456], ["Ga", 0.3333, 0.6667, 0.456], ["Ga", 0.3333, 0.1667, 0.456], ["Ga", 0.5, 0.5, 0.456], ["Ga", 0.6667, 0.8333, 0.456], ["Ga", 0.5, 0.0, 0.456], ["Ga", 0.6667, 0.3333, 0.456], ["Ga", 0.8333, 0.6667, 0.456], ["Ga", 0.8333, 0.1667, 0.456], ["N", 0.1667, 0.6667, 0.4432], ["N", 0.3333, 1.0, 0.4432], ["N", 0.1667, 0.1667, 0.4432], ["N", 0.3333, 0.5, 0.4432], ["N", 0.5, 0.8333, 0.4432], ["N", 0.5, 0.3333, 0.4432], ["N", 0.6667, 0.6667, 0.4432], ["N", 0.8333, 1.0, 0.4432], ["N", 0.6667, 0.1667, 0.4432], ["N", 0.8333, 0.5, 0.4432], ["N", 0.0, 0.8333, 0.4432], ["N", 1.0, 0.3333, 0.4432], ["Ga", 0.1667, 0.6667, 0.4042], ["Ga", 0.3333, 1.0, 0.4042], ["Ga", 0.1667, 0.1667, 0.4042], ["Ga", 0.3333, 0.5, 0.4042], ["Ga", 0.5, 0.8333, 0.4042], ["Ga", 0.5, 0.3333, 0.4042], ["Ga", 0.6667, 0.6667, 0.4042], ["Ga", 0.8333, 1.0, 0.4042], ["Ga", 0.6667, 0.1667, 0.4042], ["Ga", 0.8333, 0.5, 0.4042], ["Ga", 0.0, 0.8333, 0.4042], ["Ga", 1.0, 0.3333, 0.4042], ["N", 0.0, 0.5, 0.3914], ["N", 0.1667, 0.8333, 0.3914], ["N", 0.0, 0.0, 0.3914], ["N", 0.1667, 0.3333, 0.3914], ["N", 0.3333, 0.6667, 0.3914], ["N", 0.3333, 0.1667, 0.3914], ["N", 0.5, 0.5, 0.3914], ["N", 0.6667, 0.8333, 0.3914], ["N", 0.5, 0.0, 0.3914], ["N", 0.6667, 0.3333, 0.3914], ["N", 0.8333, 0.6667, 0.3914], ["N", 0.8333, 0.1667, 0.3914], ["Ga", 0.0, 0.5, 0.3524], ["Ga", 0.1667, 0.8333, 0.3524], ["Ga", 0.0, 0.0, 0.3524], ["Ga", 0.1667, 0.3333, 0.3524], ["Ga", 0.3333, 0.6667, 0.3524], ["Ga", 0.3333, 0.1667, 0.3524], ["Ga", 0.5, 0.5, 0.3524], ["Ga", 0.6667, 0.8333, 0.3524], ["Ga", 0.5, 0.0, 0.3524], ["Ga", 0.6667, 0.3333, 0.3524], ["Ga", 0.8333, 0.6667, 0.3524], ["Ga", 0.8333, 0.1667, 0.3524], ["N", 0.1667, 0.6667, 0.3396], ["N", 0.3333, 1.0, 0.3396], ["N", 0.1667, 0.1667, 0.3396], ["N", 0.3333, 0.5, 0.3396], ["N", 0.5, 0.8333, 0.3396], ["N", 0.5, 0.3333, 0.3396], ["N", 0.6667, 0.6667, 0.3396], ["N", 0.8333, 1.0, 0.3396], ["N", 0.6667, 0.1667, 0.3396], ["N", 0.8333, 0.5, 0.3396], ["N", 0.0, 0.8333, 0.3396], ["N", 1.0, 0.3333, 0.3396], ["H", 0.3333, 1.0, 0.3193], ["H", 0.1667, 0.1667, 0.3193], ["H", 0.3333, 0.5, 0.3193], ["H", 0.5, 0.8333, 0.3193], ["H", 0.6667, 0.6667, 0.3193], ["H", 0.6667, 0.1667, 0.3193], ["H", 0.8333, 0.5, 0.3193], ["H", 0.0, 0.8333, 0.3193], ["H", 1.0, 0.3333, 0.3193], ["Ga", 0.996, 0.499, 0.0034], ["Ga", 0.1689, 0.8319, 0.002], ["Ga", 0.0155, 0.0076, 0.0013], ["Ga", 0.1666, 0.3366, 0.0009], ["Ga", 0.3272, 0.6679, 0.0007], ["Ga", 0.3178, 0.1584, 0.0019], ["Ga", 0.4999, 0.4997, 0.0007], ["Ga", 0.661, 0.8302, 0.9988], ["Ga", 0.5014, 0.0061, 0.9981], ["Ga", 0.6636, 0.334, 0.9988], ["Ga", 0.8354, 0.667, 0.9983], ["Ga", 0.8421, 0.1725, 0.9967], ["N", 0.1652, 0.6655, 0.0145], ["N", 0.3353, 0.0014, 0.0135], ["N", 0.1649, 0.1749, 0.0162], ["N", 0.3362, 0.5051, 0.0125], ["N", 0.4963, 0.8368, 0.0121], ["N", 0.4911, 0.328, 0.0118], ["N", 0.6676, 0.6666, 0.0121], ["N", 0.8359, 0.9981, 0.0098], ["N", 0.6726, 0.1702, 0.0109], ["N", 0.8273, 0.5, 0.0133], ["N", 1.0, 0.8332, 0.0125], ["N", 0.0001, 0.3338, 0.0138], ["Ga", 0.167, 0.6666, 0.0528], ["Ga", 0.3346, 0.0003, 0.052], ["Ga", 0.1665, 0.1677, 0.0535], ["Ga", 0.3336, 0.5005, 0.0517], ["Ga", 0.4995, 0.8344, 0.0513], ["Ga", 0.499, 0.3325, 0.0514], ["Ga", 0.6675, 0.6672, 0.0512], ["Ga", 0.8337, 0.0003, 0.0504], ["Ga", 0.6682, 0.1673, 0.0505], ["Ga", 0.8318, 0.5001, 0.0518], ["Ga", 0.9993, 0.8328, 0.0517], ["Ga", 0.9996, 0.3321, 0.052], ["N", 0.0, 0.5, 0.0646], ["N", 0.1667, 0.8333, 0.0646], ["N", 0.0, 0.0, 0.0646], ["N", 0.1667, 0.3333, 0.0646], ["N", 0.3333, 0.6667, 0.0646], ["N", 0.3333, 0.1667, 0.0646], ["N", 0.5, 0.5, 0.0646], ["N", 0.6667, 0.8333, 0.0646], ["N", 0.5, 0.0, 0.0646], ["N", 0.6667, 0.3333, 0.0646], ["N", 0.8333, 0.6667, 0.0646], ["N", 0.8333, 0.1667, 0.0646], ["Ga", 0.0, 0.5, 0.1036], ["Ga", 0.1667, 0.8333, 0.1036], ["Ga", 0.0, 0.0, 0.1036], ["Ga", 0.1667, 0.3333, 0.1036], ["Ga", 0.3333, 0.6667, 0.1036], ["Ga", 0.3333, 0.1667, 0.1036], ["Ga", 0.5, 0.5, 0.1036], ["Ga", 0.6667, 0.8333, 0.1036], ["Ga", 0.5, 0.0, 0.1036], ["Ga", 0.6667, 0.3333, 0.1036], ["Ga", 0.8333, 0.6667, 0.1036], ["Ga", 0.8333, 0.1667, 0.1036], ["N", 0.1667, 0.6667, 0.1164], ["N", 0.3333, 1.0, 0.1164], ["N", 0.1667, 0.1667, 0.1164], ["N", 0.3333, 0.5, 0.1164], ["N", 0.5, 0.8333, 0.1164], ["N", 0.5, 0.3333, 0.1164], ["N", 0.6667, 0.6667, 0.1164], ["N", 0.8333, 1.0, 0.1164], ["N", 0.6667, 0.1667, 0.1164], ["N", 0.8333, 0.5, 0.1164], ["N", 0.0, 0.8333, 0.1164], ["N", 1.0, 0.3333, 0.1164], ["Ga", 0.1667, 0.6667, 0.1554], ["Ga", 0.3333, 1.0, 0.1554], ["Ga", 0.1667, 0.1667, 0.1554], ["Ga", 0.3333, 0.5, 0.1554], ["Ga", 0.5, 0.8333, 0.1554], ["Ga", 0.5, 0.3333, 0.1554], ["Ga", 0.6667, 0.6667, 0.1554], ["Ga", 0.8333, 1.0, 0.1554], ["Ga", 0.6667, 0.1667, 0.1554], ["Ga", 0.8333, 0.5, 0.1554], ["Ga", 0.0, 0.8333, 0.1554], ["Ga", 1.0, 0.3333, 0.1554], ["N", 0.0, 0.5, 0.1682], ["N", 0.1667, 0.8333, 0.1682], ["N", 0.0, 0.0, 0.1682], ["N", 0.1667, 0.3333, 0.1682], ["N", 0.3333, 0.6667, 0.1682], ["N", 0.3333, 0.1667, 0.1682], ["N", 0.5, 0.5, 0.1682], ["N", 0.6667, 0.8333, 0.1682], ["N", 0.5, 0.0, 0.1682], ["N", 0.6667, 0.3333, 0.1682], ["N", 0.8333, 0.6667, 0.1682], ["N", 0.8333, 0.1667, 0.1682], ["Ga", 0.0, 0.5, 0.2072], ["Ga", 0.1667, 0.8333, 0.2072], ["Ga", 0.0, 0.0, 0.2072], ["Ga", 0.1667, 0.3333, 0.2072], ["Ga", 0.3333, 0.6667, 0.2072], ["Ga", 0.3333, 0.1667, 0.2072], ["Ga", 0.5, 0.5, 0.2072], ["Ga", 0.6667, 0.8333, 0.2072], ["Ga", 0.5, 0.0, 0.2072], ["Ga", 0.6667, 0.3333, 0.2072], ["Ga", 0.8333, 0.6667, 0.2072], ["Ga", 0.8333, 0.1667, 0.2072], ["N", 0.1667, 0.6667, 0.2199], ["N", 0.3333, 1.0, 0.2199], ["N", 0.1667, 0.1667, 0.2199], ["N", 0.3333, 0.5, 0.2199], ["N", 0.5, 0.8333, 0.2199], ["N", 0.5, 0.3333, 0.2199], ["N", 0.6667, 0.6667, 0.2199], ["N", 0.8333, 1.0, 0.2199], ["N", 0.6667, 0.1667, 0.2199], ["N", 0.8333, 0.5, 0.2199], ["N", 0.0, 0.8333, 0.2199], ["N", 1.0, 0.3333, 0.2199], ["H", 0.3333, 1.0, 0.2403], ["H", 0.1667, 0.1667, 0.2403], ["H", 0.3333, 0.5, 0.2403], ["H", 0.5, 0.8333, 0.2403], ["H", 0.6667, 0.6667, 0.2403], ["H", 0.6667, 0.1667, 0.2403], ["H", 0.8333, 0.5, 0.2403], ["H", 0.0, 0.8333, 0.2403], ["H", 1.0, 0.3333, 0.2403], ["O", 0.7399, 0.531, 0.9185], ["O", 0.3272, 0.6538, 0.5967], ["O", 0.1783, 0.0647, 0.9738], ["O", 0.7417, 0.1428, 0.7063], ["O", 0.5143, 0.9828, 0.5978], ["Ge", 0.7449, 0.5831, 0.881], ["O", 0.4302, 0.5867, 0.8347], ["O", 0.227, 0.3442, 0.7019], ["O", 0.8235, 0.6637, 0.9617], ["Ge", 0.8303, 0.9761, 0.6669], ["O", 0.5453, 0.5949, 0.5928], ["O", 0.6401, 0.3523, 0.9633], ["O", 0.7989, 0.3434, 0.6403], ["Ge", 0.5465, 0.0759, 0.7033], ["O", 0.4486, 0.5249, 0.7817], ["O", 0.435, 0.5475, 0.644], ["Ge", 0.912, 0.694, 0.9307], ["O", 0.5028, 0.053, 0.9632], ["O", 0.0896, 0.4241, 0.9247], ["O", 0.8014, 0.3953, 0.808], ["O", 0.5281, 0.824, 0.8679], ["O", 0.9838, 0.2164, 0.7351], ["O", 0.0288, 0.1465, 0.9192], ["Ge", 0.5969, 0.4433, 0.9418], ["O", 0.7088, 0.8288, 0.8265], ["Ge", 0.1777, 0.9525, 0.9488], ["O", 0.7454, 0.0501, 0.6475], ["Ge", 0.0403, 0.2656, 0.9431], ["O", 0.5213, 0.1757, 0.8357], ["O", 0.2236, 0.6587, 0.6473], ["O", 0.9997, 0.6614, 0.6694], ["O", 0.6441, 0.6631, 0.8747], ["O", 0.5953, 0.6752, 0.7361], ["Ge", 0.1188, 0.5979, 0.675], ["O", 0.5661, 0.1712, 0.906], ["O", 0.6419, 0.5416, 0.8186], ["O", 0.8548, 0.7177, 0.5962], ["O", 0.4388, 0.3652, 0.7394], ["O", 0.0125, 0.8918, 0.9345], ["Ge", 0.108, 0.5666, 0.943], ["O", 0.729, 0.596, 0.6547], ["O", 0.1809, 0.324, 0.9652], ["O", 0.5046, 0.5173, 0.9615], ["O", 0.1474, 0.0059, 0.7705], ["O", 0.7313, 0.9201, 0.9108], ["Ge", 0.5493, 0.5237, 0.7554], ["O", 0.3551, 0.302, 0.8196], ["Ge", 0.0773, 0.9491, 0.8032], ["Ge", 0.5802, 0.7228, 0.8494], ["Ge", 0.8756, 0.8672, 0.6101], ["O", 0.5212, 0.1314, 0.7346], ["O", 0.9873, 0.5014, 0.9678], ["Ge", 0.8502, 0.9992, 0.8329], ["O", 0.667, 0.333, 0.5932], ["O", 0.2029, 0.1471, 0.6429], ["Hf", 0.8137, 0.4667, 0.7386], ["O", 0.5793, 0.1627, 0.673], ["Ge", 0.067, 0.1964, 0.7076], ["O", 0.4586, 0.3454, 0.92], ["Ge", 0.1712, 0.7227, 0.7339], ["Ge", 0.0688, 0.9443, 0.7398], ["Ge", 0.5563, 0.8262, 0.9022], ["Ge", 0.4579, 0.6423, 0.6152], ["Hf", 0.8238, 0.2706, 0.6734], ["O", 0.865, 0.6035, 0.8559], ["O", 0.1933, 0.8227, 0.5955], ["Ge", 0.5449, 0.4866, 0.6552], ["O", 0.5177, 0.4774, 0.6897], ["Hf", 0.493, 0.9568, 0.7538], ["O", 0.5546, 0.0679, 0.787], ["Ge", 0.6585, 0.9856, 0.6149], ["Hf", 0.8319, 0.58, 0.818], ["Hf", 0.316, 0.8173, 0.6222], ["Hf", 0.9183, 0.9629, 0.9022], ["Ge", 0.8288, 0.5794, 0.6798], ["O", 0.1365, 0.8539, 0.723], ["O", 0.8792, 0.7505, 0.8986], ["O", 0.0959, 0.0593, 0.7133], ["O", 0.8861, 0.8634, 0.7445], ["O", 0.3025, 0.787, 0.7573], ["O", 0.9726, 0.4617, 0.5951], ["O", 0.9775, 0.0304, 0.8088], ["O", 0.9776, 0.7673, 0.8039], ["O", 0.3047, 0.0275, 0.9247], ["O", 0.3431, 0.1811, 0.8724], ["O", 0.3211, 0.1528, 0.5945], ["Ge", 0.7577, 0.7683, 0.7211], ["O", 0.0225, 0.0168, 0.5954], ["O", 0.8862, 0.8943, 0.6442], ["O", 0.0503, 0.659, 0.9226], ["O", 0.4749, 0.6529, 0.9155], ["O", 0.7504, 0.8608, 0.693], ["O", 0.7898, 0.1158, 0.8289], ["O", 0.4749, 0.9042, 0.7119], ["O", 0.1802, 0.8158, 0.9658], ["O", 0.5247, 0.8151, 0.6296], ["O", 0.7033, 0.519, 0.7621], ["O", 0.8083, 0.6441, 0.711], ["Hf", 0.6757, 0.1922, 0.8143], ["O", 0.02, 0.4149, 0.677], ["Ge", 0.4946, 0.2699, 0.8921], ["O", 0.8028, 0.2981, 0.7532], ["Ge", 0.3817, 0.3364, 0.7067], ["O", 0.3597, 0.1824, 0.6934], ["O", 0.734, 0.8924, 0.5968], ["O", 0.2986, 0.6336, 0.9614], ["O", 0.7952, 0.1618, 0.5978], ["O", 0.5997, 0.7996, 0.9639], ["Ge", 0.4653, 0.4793, 0.8144], ["Ge", 0.4697, 0.0391, 0.9295], ["Ge", 0.464, 0.652, 0.9497], ["O", 0.9208, 0.002, 0.8643], ["O", 0.0063, 0.5919, 0.7456], ["O", 0.454, 0.8834, 0.9179], ["O", 0.7914, 0.4189, 0.6965], ["O", 0.9525, 0.1465, 0.6787], ["O", 0.5057, 0.3337, 0.6396], ["O", 0.6228, 0.4035, 0.8727], ["Ge", 0.1902, 0.1713, 0.6096], ["O", 0.2064, 0.6554, 0.7052], ["O", 0.6948, 0.9911, 0.752], ["Hf", 0.3825, 0.15, 0.6559], ["O", 0.343, 0.9646, 0.6461], ["Ge", 0.8114, 0.3363, 0.6067], ["Ge", 0.8054, 0.1546, 0.7399], ["Ge", 0.3604, 0.1671, 0.8376], ["O", 0.8825, 0.1835, 0.9612], ["O", 0.2211, 0.0119, 0.825], ["O", 0.175, 0.3088, 0.5966]]}, "structure_after_r2scan": {"lattice_angstrom": [[9.567, 5.524, 0.0], [-9.567, 5.524, 0.0], [0.0, 0.0, 50.142]], "sites_fractional": [["Ga", 0.9992, 0.4961, 0.5598], ["Ga", 0.1705, 0.8309, 0.561], ["Ga", 0.0059, 0.0014, 0.5571], ["Ga", 0.1675, 0.3283, 0.5609], ["Ga", 0.33, 0.6599, 0.5595], ["Ga", 0.3355, 0.1642, 0.5592], ["Ga", 0.5034, 0.5055, 0.5598], ["Ga", 0.6707, 0.8316, 0.5578], ["Ga", 0.502, 0.9993, 0.56], ["Ga", 0.6656, 0.3341, 0.5581], ["Ga", 0.8376, 0.6692, 0.5599], ["Ga", 0.8314, 0.1641, 0.5595], ["N", 0.1659, 0.6617, 0.5468], ["N", 0.337, 0.9977, 0.5469], ["N", 0.1697, 0.1661, 0.5459], ["N", 0.332, 0.4955, 0.5471], ["N", 0.501, 0.8292, 0.5475], ["N", 0.4992, 0.3362, 0.5472], ["N", 0.6722, 0.6683, 0.5459], ["N", 0.8364, 0.0008, 0.5465], ["N", 0.6664, 0.1645, 0.5462], ["N", 0.8353, 0.5029, 0.5467], ["N", 0.0059, 0.8341, 0.5468], ["N", 0.0007, 0.3279, 0.5473], ["Ga", 0.1663, 0.666, 0.5081], ["Ga", 0.3337, 0.9994, 0.5081], ["Ga", 0.1675, 0.1675, 0.5075], ["Ga", 0.3328, 0.499, 0.5081], ["Ga", 0.4997, 0.8328, 0.508], ["Ga", 0.4996, 0.334, 0.508], ["Ga", 0.6676, 0.6665, 0.5074], ["Ga", 0.834, 0.0009, 0.5074], ["Ga", 0.6664, 0.166, 0.5076], ["Ga", 0.8341, 0.5011, 0.5079], ["Ga", 0.0011, 0.8329, 0.5079], ["Ga", 0.0005, 0.3326, 0.5083], ["N", 0.0, 0.5, 0.495], ["N", 0.1667, 0.8333, 0.495], ["N", 0.0, 0.0, 0.495], ["N", 0.1667, 0.3333, 0.495], ["N", 0.3333, 0.6667, 0.495], ["N", 0.3333, 0.1667, 0.495], ["N", 0.5, 0.5, 0.495], ["N", 0.6667, 0.8333, 0.495], ["N", 0.5, 0.0, 0.495], ["N", 0.6667, 0.3333, 0.495], ["N", 0.8333, 0.6667, 0.495], ["N", 0.8333, 0.1667, 0.495], ["Ga", 0.0, 0.5, 0.456], ["Ga", 0.1667, 0.8333, 0.456], ["Ga", 0.0, 0.0, 0.456], ["Ga", 0.1667, 0.3333, 0.456], ["Ga", 0.3333, 0.6667, 0.456], ["Ga", 0.3333, 0.1667, 0.456], ["Ga", 0.5, 0.5, 0.456], ["Ga", 0.6667, 0.8333, 0.456], ["Ga", 0.5, 0.0, 0.456], ["Ga", 0.6667, 0.3333, 0.456], ["Ga", 0.8333, 0.6667, 0.456], ["Ga", 0.8333, 0.1667, 0.456], ["N", 0.1667, 0.6667, 0.4432], ["N", 0.3333, 1.0, 0.4432], ["N", 0.1667, 0.1667, 0.4432], ["N", 0.3333, 0.5, 0.4432], ["N", 0.5, 0.8333, 0.4432], ["N", 0.5, 0.3333, 0.4432], ["N", 0.6667, 0.6667, 0.4432], ["N", 0.8333, 1.0, 0.4432], ["N", 0.6667, 0.1667, 0.4432], ["N", 0.8333, 0.5, 0.4432], ["N", 0.0, 0.8333, 0.4432], ["N", 1.0, 0.3333, 0.4432], ["Ga", 0.1667, 0.6667, 0.4042], ["Ga", 0.3333, 1.0, 0.4042], ["Ga", 0.1667, 0.1667, 0.4042], ["Ga", 0.3333, 0.5, 0.4042], ["Ga", 0.5, 0.8333, 0.4042], ["Ga", 0.5, 0.3333, 0.4042], ["Ga", 0.6667, 0.6667, 0.4042], ["Ga", 0.8333, 1.0, 0.4042], ["Ga", 0.6667, 0.1667, 0.4042], ["Ga", 0.8333, 0.5, 0.4042], ["Ga", 0.0, 0.8333, 0.4042], ["Ga", 1.0, 0.3333, 0.4042], ["N", 0.0, 0.5, 0.3914], ["N", 0.1667, 0.8333, 0.3914], ["N", 0.0, 0.0, 0.3914], ["N", 0.1667, 0.3333, 0.3914], ["N", 0.3333, 0.6667, 0.3914], ["N", 0.3333, 0.1667, 0.3914], ["N", 0.5, 0.5, 0.3914], ["N", 0.6667, 0.8333, 0.3914], ["N", 0.5, 0.0, 0.3914], ["N", 0.6667, 0.3333, 0.3914], ["N", 0.8333, 0.6667, 0.3914], ["N", 0.8333, 0.1667, 0.3914], ["Ga", 0.0, 0.5, 0.3524], ["Ga", 0.1667, 0.8333, 0.3524], ["Ga", 0.0, 0.0, 0.3524], ["Ga", 0.1667, 0.3333, 0.3524], ["Ga", 0.3333, 0.6667, 0.3524], ["Ga", 0.3333, 0.1667, 0.3524], ["Ga", 0.5, 0.5, 0.3524], ["Ga", 0.6667, 0.8333, 0.3524], ["Ga", 0.5, 0.0, 0.3524], ["Ga", 0.6667, 0.3333, 0.3524], ["Ga", 0.8333, 0.6667, 0.3524], ["Ga", 0.8333, 0.1667, 0.3524], ["N", 0.1667, 0.6667, 0.3396], ["N", 0.3333, 1.0, 0.3396], ["N", 0.1667, 0.1667, 0.3396], ["N", 0.3333, 0.5, 0.3396], ["N", 0.5, 0.8333, 0.3396], ["N", 0.5, 0.3333, 0.3396], ["N", 0.6667, 0.6667, 0.3396], ["N", 0.8333, 1.0, 0.3396], ["N", 0.6667, 0.1667, 0.3396], ["N", 0.8333, 0.5, 0.3396], ["N", 0.0, 0.8333, 0.3396], ["N", 1.0, 0.3333, 0.3396], ["H", 0.3333, 1.0, 0.3193], ["H", 0.1667, 0.1667, 0.3193], ["H", 0.3333, 0.5, 0.3193], ["H", 0.5, 0.8333, 0.3193], ["H", 0.6667, 0.6667, 0.3193], ["H", 0.6667, 0.1667, 0.3193], ["H", 0.8333, 0.5, 0.3193], ["H", 0.0, 0.8333, 0.3193], ["H", 1.0, 0.3333, 0.3193], ["Ga", 0.9945, 0.4986, 0.0035], ["Ga", 0.1674, 0.8314, 0.0017], ["Ga", 0.0142, 0.007, 0.0011], ["Ga", 0.1644, 0.3352, 0.0008], ["Ga", 0.3256, 0.6667, 0.0005], ["Ga", 0.3166, 0.1577, 0.0017], ["Ga", 0.4984, 0.4989, 0.0008], ["Ga", 0.6592, 0.8291, 0.9987], ["Ga", 0.4997, 0.0054, 0.9984], ["Ga", 0.6621, 0.3338, 0.9988], ["Ga", 0.8342, 0.6673, 0.9986], ["Ga", 0.8397, 0.1718, 0.997], ["N", 0.1641, 0.6654, 0.0144], ["N", 0.3336, 0.0006, 0.0135], ["N", 0.1641, 0.1741, 0.0161], ["N", 0.3344, 0.5039, 0.0124], ["N", 0.4947, 0.8359, 0.0121], ["N", 0.49, 0.3276, 0.0119], ["N", 0.666, 0.6659, 0.0122], ["N", 0.8343, 0.9974, 0.0097], ["N", 0.6708, 0.1698, 0.011], ["N", 0.826, 0.4998, 0.0133], ["N", 0.9995, 0.8333, 0.0126], ["N", 0.9987, 0.3333, 0.0139], ["Ga", 0.167, 0.6667, 0.0527], ["Ga", 0.3343, 0.0002, 0.052], ["Ga", 0.1664, 0.1678, 0.0534], ["Ga", 0.3333, 0.5003, 0.0516], ["Ga", 0.4991, 0.8343, 0.0512], ["Ga", 0.4986, 0.3324, 0.0514], ["Ga", 0.6673, 0.6671, 0.0513], ["Ga", 0.8335, 0.0001, 0.0504], ["Ga", 0.6679, 0.1674, 0.0506], ["Ga", 0.8314, 0.5001, 0.0518], ["Ga", 0.9993, 0.8328, 0.0517], ["Ga", 0.9996, 0.3322, 0.052], ["N", 0.0, 0.5, 0.0646], ["N", 0.1667, 0.8333, 0.0646], ["N", 0.0, 0.0, 0.0646], ["N", 0.1667, 0.3333, 0.0646], ["N", 0.3333, 0.6667, 0.0646], ["N", 0.3333, 0.1667, 0.0646], ["N", 0.5, 0.5, 0.0646], ["N", 0.6667, 0.8333, 0.0646], ["N", 0.5, 0.0, 0.0646], ["N", 0.6667, 0.3333, 0.0646], ["N", 0.8333, 0.6667, 0.0646], ["N", 0.8333, 0.1667, 0.0646], ["Ga", 0.0, 0.5, 0.1036], ["Ga", 0.1667, 0.8333, 0.1036], ["Ga", 0.0, 0.0, 0.1036], ["Ga", 0.1667, 0.3333, 0.1036], ["Ga", 0.3333, 0.6667, 0.1036], ["Ga", 0.3333, 0.1667, 0.1036], ["Ga", 0.5, 0.5, 0.1036], ["Ga", 0.6667, 0.8333, 0.1036], ["Ga", 0.5, 0.0, 0.1036], ["Ga", 0.6667, 0.3333, 0.1036], ["Ga", 0.8333, 0.6667, 0.1036], ["Ga", 0.8333, 0.1667, 0.1036], ["N", 0.1667, 0.6667, 0.1164], ["N", 0.3333, 1.0, 0.1164], ["N", 0.1667, 0.1667, 0.1164], ["N", 0.3333, 0.5, 0.1164], ["N", 0.5, 0.8333, 0.1164], ["N", 0.5, 0.3333, 0.1164], ["N", 0.6667, 0.6667, 0.1164], ["N", 0.8333, 1.0, 0.1164], ["N", 0.6667, 0.1667, 0.1164], ["N", 0.8333, 0.5, 0.1164], ["N", 0.0, 0.8333, 0.1164], ["N", 1.0, 0.3333, 0.1164], ["Ga", 0.1667, 0.6667, 0.1554], ["Ga", 0.3333, 1.0, 0.1554], ["Ga", 0.1667, 0.1667, 0.1554], ["Ga", 0.3333, 0.5, 0.1554], ["Ga", 0.5, 0.8333, 0.1554], ["Ga", 0.5, 0.3333, 0.1554], ["Ga", 0.6667, 0.6667, 0.1554], ["Ga", 0.8333, 1.0, 0.1554], ["Ga", 0.6667, 0.1667, 0.1554], ["Ga", 0.8333, 0.5, 0.1554], ["Ga", 0.0, 0.8333, 0.1554], ["Ga", 1.0, 0.3333, 0.1554], ["N", 0.0, 0.5, 0.1682], ["N", 0.1667, 0.8333, 0.1682], ["N", 0.0, 0.0, 0.1682], ["N", 0.1667, 0.3333, 0.1682], ["N", 0.3333, 0.6667, 0.1682], ["N", 0.3333, 0.1667, 0.1682], ["N", 0.5, 0.5, 0.1682], ["N", 0.6667, 0.8333, 0.1682], ["N", 0.5, 0.0, 0.1682], ["N", 0.6667, 0.3333, 0.1682], ["N", 0.8333, 0.6667, 0.1682], ["N", 0.8333, 0.1667, 0.1682], ["Ga", 0.0, 0.5, 0.2072], ["Ga", 0.1667, 0.8333, 0.2072], ["Ga", 0.0, 0.0, 0.2072], ["Ga", 0.1667, 0.3333, 0.2072], ["Ga", 0.3333, 0.6667, 0.2072], ["Ga", 0.3333, 0.1667, 0.2072], ["Ga", 0.5, 0.5, 0.2072], ["Ga", 0.6667, 0.8333, 0.2072], ["Ga", 0.5, 0.0, 0.2072], ["Ga", 0.6667, 0.3333, 0.2072], ["Ga", 0.8333, 0.6667, 0.2072], ["Ga", 0.8333, 0.1667, 0.2072], ["N", 0.1667, 0.6667, 0.2199], ["N", 0.3333, 1.0, 0.2199], ["N", 0.1667, 0.1667, 0.2199], ["N", 0.3333, 0.5, 0.2199], ["N", 0.5, 0.8333, 0.2199], ["N", 0.5, 0.3333, 0.2199], ["N", 0.6667, 0.6667, 0.2199], ["N", 0.8333, 1.0, 0.2199], ["N", 0.6667, 0.1667, 0.2199], ["N", 0.8333, 0.5, 0.2199], ["N", 0.0, 0.8333, 0.2199], ["N", 1.0, 0.3333, 0.2199], ["H", 0.3333, 1.0, 0.2403], ["H", 0.1667, 0.1667, 0.2403], ["H", 0.3333, 0.5, 0.2403], ["H", 0.5, 0.8333, 0.2403], ["H", 0.6667, 0.6667, 0.2403], ["H", 0.6667, 0.1667, 0.2403], ["H", 0.8333, 0.5, 0.2403], ["H", 0.0, 0.8333, 0.2403], ["H", 1.0, 0.3333, 0.2403], ["O", 0.7285, 0.5305, 0.919], ["O", 0.3214, 0.6409, 0.5969], ["O", 0.1769, 0.0636, 0.9735], ["O", 0.7194, 0.129, 0.708], ["O", 0.5059, 0.9723, 0.597], ["Ge", 0.7323, 0.5808, 0.8815], ["O", 0.4203, 0.5841, 0.8345], ["O", 0.1966, 0.3013, 0.6999], ["O", 0.8238, 0.6698, 0.9621], ["Ge", 0.7981, 0.9487, 0.6667], ["O", 0.5364, 0.574, 0.5942], ["O", 0.6371, 0.3519, 0.9634], ["O", 0.8025, 0.3322, 0.6409], ["Ge", 0.5342, 0.115, 0.7048], ["O", 0.4312, 0.5078, 0.7819], ["O", 0.4347, 0.5452, 0.6457], ["Ge", 0.9042, 0.6953, 0.9307], ["O", 0.4987, 0.0513, 0.9634], ["O", 0.0825, 0.4228, 0.9246], ["O", 0.79, 0.3996, 0.8061], ["O", 0.5185, 0.8208, 0.868], ["O", 0.9488, 0.1593, 0.7357], ["O", 0.0175, 0.1441, 0.9189], ["Ge", 0.5852, 0.4344, 0.9415], ["O", 0.6979, 0.8287, 0.8258], ["Ge", 0.1738, 0.9519, 0.9482], ["O", 0.726, 0.0346, 0.6473], ["Ge", 0.0315, 0.2635, 0.9429], ["O", 0.527, 0.1769, 0.833], ["O", 0.2127, 0.6485, 0.6501], ["O", 0.9856, 0.6402, 0.6721], ["O", 0.6376, 0.6661, 0.8744], ["O", 0.5635, 0.643, 0.7354], ["Ge", 0.1048, 0.5779, 0.6774], ["O", 0.5653, 0.1691, 0.9066], ["O", 0.6354, 0.5478, 0.8189], ["O", 0.8471, 0.7073, 0.5963], ["O", 0.389, 0.3363, 0.7402], ["O", 0.0095, 0.8932, 0.9337], ["Ge", 0.0989, 0.5651, 0.9425], ["O", 0.7156, 0.567, 0.6566], ["O", 0.1717, 0.3189, 0.965], ["O", 0.4981, 0.512, 0.9615], ["O", 0.1239, 0.9883, 0.7692], ["O", 0.7236, 0.9157, 0.9111], ["Ge", 0.5187, 0.492, 0.7546], ["O", 0.3526, 0.2987, 0.821], ["Ge", 0.0705, 0.9473, 0.803], ["Ge", 0.5707, 0.7213, 0.8487], ["Ge", 0.8631, 0.8549, 0.61], ["O", 0.5667, 0.1987, 0.7358], ["O", 0.9832, 0.5011, 0.968], ["Ge", 0.8386, 0.9994, 0.8317], ["O", 0.6662, 0.3274, 0.5939], ["O", 0.1893, 0.1263, 0.6436], ["Hf", 0.768, 0.3974, 0.7422], ["O", 0.58, 0.1728, 0.6722], ["Ge", 0.0379, 0.1549, 0.7074], ["O", 0.4456, 0.33, 0.9205], ["Ge", 0.1296, 0.6797, 0.737], ["Ge", 0.031, 0.9104, 0.74], ["Ge", 0.5492, 0.8201, 0.9021], ["Ge", 0.4528, 0.6297, 0.6156], ["Hf", 0.8124, 0.2506, 0.6741], ["O", 0.8528, 0.5953, 0.8571], ["O", 0.1831, 0.8067, 0.5961], ["Ge", 0.5321, 0.4683, 0.6559], ["O", 0.4922, 0.446, 0.6901], ["Hf", 0.4529, 0.9475, 0.7535], ["O", 0.5152, 0.0707, 0.7844], ["Ge", 0.6473, 0.9747, 0.6142], ["Hf", 0.8231, 0.5798, 0.819], ["Hf", 0.3029, 0.7964, 0.6228], ["Hf", 0.9098, 0.9619, 0.9013], ["Ge", 0.8153, 0.5584, 0.6829], ["O", 0.0809, 0.8001, 0.726], ["O", 0.8683, 0.7491, 0.8987], ["O", 0.0714, 0.0195, 0.7119], ["O", 0.8505, 0.8483, 0.7447], ["O", 0.2723, 0.768, 0.7584], ["O", 0.9712, 0.4542, 0.5952], ["O", 0.973, 0.0298, 0.8093], ["O", 0.9697, 0.7666, 0.8053], ["O", 0.3022, 0.0236, 0.9243], ["O", 0.3412, 0.1633, 0.8715], ["O", 0.3064, 0.1342, 0.5947], ["Ge", 0.7263, 0.7433, 0.7209], ["O", 0.0106, 0.0076, 0.5962], ["O", 0.8592, 0.8701, 0.6443], ["O", 0.0389, 0.6554, 0.9223], ["O", 0.4689, 0.6473, 0.9156], ["O", 0.7134, 0.8355, 0.6929], ["O", 0.7774, 0.1129, 0.8242], ["O", 0.4205, 0.9448, 0.7139], ["O", 0.1748, 0.8143, 0.9653], ["O", 0.5155, 0.803, 0.6293], ["O", 0.6659, 0.4761, 0.7612], ["O", 0.7861, 0.6297, 0.7115], ["Hf", 0.6715, 0.1932, 0.8075], ["O", 0.0078, 0.3945, 0.6791], ["Ge", 0.487, 0.2608, 0.8921], ["O", 0.7947, 0.2529, 0.7623], ["Ge", 0.3549, 0.3054, 0.7067], ["O", 0.3566, 0.1566, 0.6947], ["O", 0.7225, 0.8804, 0.5962], ["O", 0.2944, 0.6309, 0.9616], ["O", 0.7892, 0.152, 0.5978], ["O", 0.5952, 0.794, 0.9641], ["Ge", 0.4567, 0.4757, 0.8147], ["Ge", 0.4665, 0.035, 0.9296], ["Ge", 0.4581, 0.6478, 0.9498], ["O", 0.9037, 0.0045, 0.8638], ["O", 0.9668, 0.5367, 0.7469], ["O", 0.4486, 0.8777, 0.9186], ["O", 0.78, 0.3987, 0.6994], ["O", 0.9243, 0.1167, 0.679], ["O", 0.4826, 0.3184, 0.6381], ["O", 0.6063, 0.4025, 0.8734], ["Ge", 0.1804, 0.1591, 0.6103], ["O", 0.1869, 0.6307, 0.7084], ["O", 0.6398, 0.9559, 0.7514], ["Hf", 0.3724, 0.1346, 0.655], ["O", 0.3516, 0.9599, 0.6438], ["Ge", 0.8105, 0.3284, 0.6072], ["Ge", 0.7753, 0.1167, 0.7414], ["Ge", 0.3633, 0.1615, 0.8366], ["O", 0.8748, 0.1844, 0.9613], ["O", 0.2203, 0.0104, 0.8233], ["O", 0.171, 0.3, 0.5973]]}, "definitions": "The barrier for holes is the channel's valence edge less the insulator's, and that for electrons is the insulator's conduction edge less the channel's. By our own rule, the glass's valence edge passes over one filled level for every 20 anions, which in oxides usually puts it 0.2 to 0.7 eV under the highest, and with nitrogen can put it further. Its conduction edge passes over up to as many empty levels that are spread over fewer than ten atoms.", "run_times": ["r²SCAN and HSE06 on the channel's crystal (4 atoms): 11 s on 16 vCPUs (Intel Xeon).", "melt, quench and vibrations of the glass with PET-MAD, 6 runs (105 atoms): 1,583 to 1,987 s each on 4 vCPUs (AMD EPYC).", "r²SCAN relaxation of the glass in the DFT code, 6 runs (105 atoms): 256 to 707 s each on 16 vCPUs (Intel Xeon).", "levels of the glass in the DFT code, once with HSE06 and twice with dielectric-dependent PBE0, 6 runs (105 atoms): 606 to 902 s each on 16 vCPUs (Intel Xeon).", "melt and quench of the insulator on the channel with PET-MAD, 10 runs (297 atoms): 825 to 1,916 s each on 16 vCPUs (AMD EPYC, Intel Xeon).", "r²SCAN relaxation of the stack in the DFT code, 10 runs (387 atoms): 425 to 1,431 s each on 16 vCPUs (Intel Xeon)."]}